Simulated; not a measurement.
{"formula": "HgS", "space_group": "F-43m", "property": "surface energy and work function", "of": {"face": "(2 1 1)", "terminations": ["HgS, with HgS at 1.20 Å beneath it as cut", "HgS, with HgS at 1.20 Å beneath it as cut"]}, "method": {"name": "r²SCAN+rVV10 on a slab", "program": "dft", "known_error": "In our r²SCAN tests, work functions were 0.2 eV too low on average and up to 0.7 (37 faces of 16 crystals), and five elements' mean surface energies within 21% of measurement; compounds' are untested."}, "notes": ["The surface stress is rough: in our test on one face of a metal, it went from 0.8 to 1.9 N/m with the mesh and the thickness.", "The cut breaks 9.4 Hg–S (2.55 Å) bonds per nm², for the two new faces together.", "The slab's two sides end in the same planes, but their atoms may lie differently, so its energy and stress are their means, and any pair of numbers has one for each.", "The slab is bare and stoichiometric. A learned potential (PET-OMat) chose its cut and starting positions, from which r²SCAN+rVV10 relaxed it, with its middle held. A reconstruction may have been missed, and no other thickness was tried.", "The values leave out spin–orbit coupling.", "The remaining notes are on the crystal's structure and ground state.", "A real form can lie above another if it is made at high pressure or temperature. DFT can also misrank two forms, as r²SCAN puts rutile above anatase, and hcp Co above bcc."], "caution": "Some of these results are doubtful; see the notes after them.", "values": {"mean_surface_energy_J_per_m2": 0.35, "work_function_eV": null, "mean_tensile_surface_stress_averaged_over_directions_N_per_m": 0.3, "outer_atoms_move_out_from_slab_middle_A": [{"Hg": -1.05, "S": 0.31}, {"Hg": -0.36, "S": 0.12}]}, "structure": {"cell": {"a": 5.895}, "sites": [["Hg", "4a", 0, 0, 0], ["S", "4c", 0.25, 0.25, 0.25]], "relaxed_in": "r²SCAN+rVV10", "starting_structure": "a measured one from the Crystallography Open Database", "slab": {"atoms": 26, "thickness_A": 15.6, "surface_cell": {"a": 4.17, "b": 10.21, "gamma": 90.0}}}, "ground_state": {"method": "r²SCAN+rVV10", "program": "dft", "energy_above_hull_meV_per_atom": 42, "magnetic_order": "none"}, "notes_on_the_results": {"notes": ["The crystal has next to no gap, but the slab has one of 0.67 eV, and its Fermi level is taken at the middle of that. So its levels are unreliable, and aren't given as values.", "Relaxing moves Hg atoms by up to 1.6 Å, so the values are of a face that has rearranged, and may no longer end as it was cut.", "The atoms of so soft a crystal can stay where the learned potential left them, with forces under the limit, so the outer atoms' moves are unsure.", "The remaining notes are on the crystal's structure and ground state.", "The crystal lies 42 meV per atom above another structure of this formula, a measured one (COD 9012082) in space group P3_221.", "The ground state's bands, in r²SCAN+rVV10, touch or overlap only slightly, and that functional can close a real gap."]}, "run_times": {"this_property": ["The learned potential PET-OMat, first guess at the structure, which DFT may not use (2 atoms): 9 s on 4 vCPUs (AMD EPYC).", "The learned potential PET-OMat, screening and relaxations of candidate slabs, 3 runs (at most 112 atoms): from 39 s (1 face) to 3.0 min (7 faces) on 16 vCPUs (AMD EPYC), summing to 5.6 min.", "r²SCAN+rVV10 relaxation in a fixed cell, 5 runs (cell with vacuum): from 34 s (16 atoms, 63 k-points, 7 steps) to 4.8 min (52 atoms, 20 k-points, 11 steps) on 16 vCPUs (AMD EPYC), summing to 9.2 min.", "r²SCAN+rVV10 single point, 8 runs: from 14 s (2 atoms, 4,212 k-points) to 3.2 min (52 atoms, 42 k-points, cell with vacuum) on 16 vCPUs (AMD EPYC), summing to 7.4 min.", "r²SCAN+rVV10 single point, 2 runs: 36 s (2 atoms, 4,160 k-points) and 37 s (4 atoms, 2,200 k-points) on 4 vCPUs (AMD EPYC).", "r²SCAN+rVV10 single point with band energies, 3 runs (cell with vacuum): from 44 s (20 atoms, 100 k-points, bands at 28 k-points) to 1.9 min (32 atoms, 65 k-points, bands at 21 k-points) on 16 vCPUs (AMD EPYC), summing to 4.3 min.", "Together these used 7.2 vCPU-hours.", "These runs were for 5 cuts of its faces together."]}}